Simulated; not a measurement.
{"formula": "C13H22B2N2Zn", "space_group": "P-1", "property": "electric field gradients and quadrupole couplings", "method": {"name": "r²SCAN+rVV10", "program": "dft", "known_error": "In our tests on 74 crystals, 83 quadrupole couplings of various elements lay typically 10% from the measured ones, and within 25% four times in five, though small ones can be far off."}, "notes": ["The gradients are for atoms at rest. Vzz is the tensor's principal value of largest size. A coupling is the size of eQVzz/h, for the isotope's tabulated quadrupole moment Q (Stone, IAEA, INDC(NDS)-0833, 2021). A site's number counts its element's sites in the structure's order.", "Our tests had no ²H, and no ¹⁴N in a molecule. Where water or a CH₃, NH₃ or NH₄ group turns, a measured coupling is an average, and can be far smaller.", "The remaining notes are on the crystal's structure and ground state.", "The gap in r²SCAN+rVV10 is typically 20 to 30% too narrow, by our tests."], "caution": "Some of these results are doubtful; see the notes after them.", "structure": {"cell": {"a": 5.116, "b": 10.741, "c": 12.711, "alpha": 93.07, "beta": 90.66, "gamma": 94.55}, "sites": [["N", "2i", 0.2287, 0.2599, 0.1271], ["N", "2i", 0.2366, 0.256, 0.3921], ["H", "2i", 0.051, 0.0841, 0.4198], ["H", "2i", 0.1015, 0.4632, 0.8129], ["H", "2i", 0.0644, 0.0821, 0.0881], ["H", "2i", 0.139, 0.4621, 0.6525], ["H", "2i", 0.1575, 0.4612, 0.2765], ["H", "2i", 0.0892, 0.7319, 0.3399], ["H", "2i", 0.1135, 0.9825, 0.7516], ["H", "2i", 0.0956, 0.7238, 0.1325], ["H", "2i", 0.2279, 0.6132, 0.7422], ["H", "2i", 0.2406, 0.8361, 0.6666], ["H", "2i", 0.2194, 0.8827, 0.1469], ["H", "2i", 0.2456, 0.8389, 0.8271], ["H", "2i", 0.2229, 0.8893, 0.3379], ["H", "2i", 0.2484, 0.5971, 0.4738], ["H", "2i", 0.2811, 0.5836, -0.0041], ["H", "2i", 0.3293, 0.0504, 0.5766], ["H", "2i", 0.3414, 0.0503, 0.9303], ["H", "2i", 0.3864, 0.1824, 0.7569], ["H", "2i", 0.4962, 0.9436, 0.7498], ["H", "2i", 0.416, 0.4364, 0.153], ["H", "2i", 0.4489, 0.4254, 0.3767], ["H", "2i", 0.4712, 0.6627, 0.2384], ["Zn", "2i", 0.0051, 0.2747, 0.2607], ["B", "2i", 0.0727, 0.5165, 0.7325], ["B", "2i", 0.2694, 0.9027, 0.7492], ["C", "2i", 0.2066, 0.1528, 0.4473], ["C", "2i", 0.21, 0.1541, 0.0653], ["C", "2i", 0.275, 0.7863, 0.14], ["C", "2i", 0.2717, 0.792, 0.3395], ["C", "2i", 0.3627, 0.1345, 0.5334], ["C", "2i", 0.3655, 0.1368, 0.9787], ["C", "2i", 0.4035, 0.6696, 0.4935], ["C", "2i", 0.4069, 0.3516, 0.1025], ["C", "2i", 0.4259, 0.6599, 0.9817], ["C", "2i", 0.4286, 0.3431, 0.4223], ["C", "2i", 0.4262, 0.7607, 0.2403], ["C", "2i", 0.435, 0.7757, 0.4352], ["C", "2i", 0.4431, 0.7695, 0.0458]], "relaxed_in": "r²SCAN+rVV10", "starting_structure": "a measured one from the Crystallography Open Database"}, "values": {"sites": {"N1": {"Vzz_1e21_V_per_m2": -5.68, "asymmetry": 0.04, "isotope": "14N", "quadrupole_coupling_size_MHz": 2.81, "highest_NQR_line_MHz": 2.13}, "N2": {"Vzz_1e21_V_per_m2": -5.59, "asymmetry": 0.04, "isotope": "14N", "quadrupole_coupling_size_MHz": 2.76, "highest_NQR_line_MHz": 2.1}, "H1": {"Vzz_1e21_V_per_m2": 2.8, "asymmetry": 0.07, "isotope": "2H", "quadrupole_coupling_size_MHz": 0.193, "highest_NQR_line_MHz": 0.149}, "H2": {"Vzz_1e21_V_per_m2": 1.91, "asymmetry": 0.02, "isotope": "2H", "quadrupole_coupling_size_MHz": 0.132, "highest_NQR_line_MHz": 0.1}, "H3": {"Vzz_1e21_V_per_m2": 2.79, "asymmetry": 0.07, "isotope": "2H", "quadrupole_coupling_size_MHz": 0.193, "highest_NQR_line_MHz": 0.148}, "H4": {"Vzz_1e21_V_per_m2": 1.9, "asymmetry": 0.03, "isotope": "2H", "quadrupole_coupling_size_MHz": 0.131, "highest_NQR_line_MHz": 0.099}, "H5": {"Vzz_1e21_V_per_m2": 1.8, "asymmetry": 0.11, "isotope": "2H", "quadrupole_coupling_size_MHz": 0.124, "highest_NQR_line_MHz": 0.097}, "H6": {"Vzz_1e21_V_per_m2": 2.69, "asymmetry": 0.03, "isotope": "2H", "quadrupole_coupling_size_MHz": 0.186, "highest_NQR_line_MHz": 0.141}, "H7": {"Vzz_1e21_V_per_m2": 1.85, "asymmetry": 0.02, "isotope": "2H", "quadrupole_coupling_size_MHz": 0.128, "highest_NQR_line_MHz": 0.097}, "H8": {"Vzz_1e21_V_per_m2": 2.71, "asymmetry": 0.03, "isotope": "2H", "quadrupole_coupling_size_MHz": 0.187, "highest_NQR_line_MHz": 0.142}, "H9": {"Vzz_1e21_V_per_m2": 1.46, "asymmetry": 0.47, "isotope": "2H", "quadrupole_coupling_size_MHz": 0.101, "highest_NQR_line_MHz": 0.087}, "H10": {"Vzz_1e21_V_per_m2": 1.61, "asymmetry": 0.17, "isotope": "2H", "quadrupole_coupling_size_MHz": 0.112, "highest_NQR_line_MHz": 0.088}, "H11": {"Vzz_1e21_V_per_m2": 2.71, "asymmetry": 0.03, "isotope": "2H", "quadrupole_coupling_size_MHz": 0.187, "highest_NQR_line_MHz": 0.142}, "H12": {"Vzz_1e21_V_per_m2": 1.65, "asymmetry": 0.14, "isotope": "2H", "quadrupole_coupling_size_MHz": 0.114, "highest_NQR_line_MHz": 0.09}, "H13": {"Vzz_1e21_V_per_m2": 2.7, "asymmetry": 0.03, "isotope": "2H", "quadrupole_coupling_size_MHz": 0.187, "highest_NQR_line_MHz": 0.142}, "H14": {"Vzz_1e21_V_per_m2": 2.83, "asymmetry": 0.06, "isotope": "2H", "quadrupole_coupling_size_MHz": 0.196, "highest_NQR_line_MHz": 0.149}, "H15": {"Vzz_1e21_V_per_m2": 2.87, "asymmetry": 0.06, "isotope": "2H", "quadrupole_coupling_size_MHz": 0.198, "highest_NQR_line_MHz": 0.152}, "H16": {"Vzz_1e21_V_per_m2": 2.8, "asymmetry": 0.07, "isotope": "2H", "quadrupole_coupling_size_MHz": 0.193, "highest_NQR_line_MHz": 0.149}, "H17": {"Vzz_1e21_V_per_m2": 2.79, "asymmetry": 0.07, "isotope": "2H", "quadrupole_coupling_size_MHz": 0.193, "highest_NQR_line_MHz": 0.148}, "H18": {"Vzz_1e21_V_per_m2": 2.67, "asymmetry": 0.05, "isotope": "2H", "quadrupole_coupling_size_MHz": 0.185, "highest_NQR_line_MHz": 0.141}, "H19": {"Vzz_1e21_V_per_m2": 1.94, "asymmetry": 0.01, "isotope": "2H", "quadrupole_coupling_size_MHz": 0.134, "highest_NQR_line_MHz": 0.101}, "H20": {"Vzz_1e21_V_per_m2": 2.8, "asymmetry": 0.07, "isotope": "2H", "quadrupole_coupling_size_MHz": 0.193, "highest_NQR_line_MHz": 0.149}, "H21": {"Vzz_1e21_V_per_m2": 2.79, "asymmetry": 0.07, "isotope": "2H", "quadrupole_coupling_size_MHz": 0.193, "highest_NQR_line_MHz": 0.148}, "H22": {"Vzz_1e21_V_per_m2": 2.71, "asymmetry": 0.05, "isotope": "2H", "quadrupole_coupling_size_MHz": 0.187, "highest_NQR_line_MHz": 0.143}, "Zn": {"Vzz_1e21_V_per_m2": -1.71, "asymmetry": 0.65, "isotope": "67Zn", "quadrupole_coupling_size_MHz": 5.05, "highest_NQR_line_MHz": 1.42}, "B1": {"Vzz_1e21_V_per_m2": 0.88, "asymmetry": 0.91, "Vzz_axis": "at 69° to the line to its nearest atom, an H", "isotope": "11B", "quadrupole_coupling_size_MHz": 0.868, "highest_NQR_line_MHz": 0.49}, "B2": {"Vzz_1e21_V_per_m2": -0.61, "asymmetry": 0.22, "Vzz_axis": "at 31° to the line to its nearest atom, an H", "isotope": "11B", "quadrupole_coupling_size_MHz": 0.598, "highest_NQR_line_MHz": 0.302}, "C1": {"Vzz_1e21_V_per_m2": 3.01, "asymmetry": 0.89}, "C2": {"Vzz_1e21_V_per_m2": 3.03, "asymmetry": 0.89}, "C3": {"Vzz_1e21_V_per_m2": -0.87, "asymmetry": 0.66}, "C4": {"Vzz_1e21_V_per_m2": -0.96, "asymmetry": 0.58}, "C5": {"Vzz_1e21_V_per_m2": 2.79, "asymmetry": 0.05}, "C6": {"Vzz_1e21_V_per_m2": 2.8, "asymmetry": 0.03}, "C7": {"Vzz_1e21_V_per_m2": 2.79, "asymmetry": 0.04}, "C8": {"Vzz_1e21_V_per_m2": 3.18, "asymmetry": 0.84}, "C9": {"Vzz_1e21_V_per_m2": 2.7, "asymmetry": 0.1}, "C10": {"Vzz_1e21_V_per_m2": 3.21, "asymmetry": 0.85}, "C11": {"Vzz_1e21_V_per_m2": -1.03, "asymmetry": 0.98}, "C12": {"Vzz_1e21_V_per_m2": 4.23, "asymmetry": 0.1}, "C13": {"Vzz_1e21_V_per_m2": 4.22, "asymmetry": 0.09}}}, "ground_state": {"method": "r²SCAN+rVV10", "program": "dft", "energy_above_hull_meV_per_atom": 253, "magnetic_order": "none"}, "notes_on_the_results": {"notes": ["By Löwdin's projections, B1's p orbital along the axis of Vzz holds 0.87 electrons, and the two across it 0.99 each on average; B2's p orbital along the axis of Vzz holds 1.04 electrons, and the two across it 0.94 each on average. These counts move charge from anions to cations, so they compare only between sites with like neighbours, and to about 0.03 electron. In our tests an imbalance of under 0.2 electron followed the gradient poorly.", "Where the asymmetry is near 1, Vzz's sign and axis say little.", "The remaining notes are on the crystal's structure and ground state.", "Its volume ends 6% smaller than in the measured structure from which it began. The calculation leaves out thermal and zero-point expansion."]}, "run_times": {"this_property": ["r²SCAN+rVV10 single point with electric field gradients (80 atoms, 64 k-points): 28 s on 16 vCPUs (AMD EPYC).", "r²SCAN+rVV10 single point (80 atoms, 64 k-points): 46 s on 16 vCPUs (AMD EPYC).", "Together these used 20 vCPU-minutes."]}}